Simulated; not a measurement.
{"molecule": "Ti(SiCl3)Cl3", "what": "The cross section and rate for the ionisation of trichloro(trichlorosilyl)titanium by electrons, with its polarisability, in the gas", "formula": "Cl6SiTi", "ligands": {"SiCl3": "trichlorosilyl"}, "about": "Each species is calculated as one molecule in vacuum, in its lowest form found. Molecules are chosen to fill series, and some have never been made.", "series": ["The ions of M(SiCl3)Cl3, in the gas", "The ions of TiCl3X, in the gas"], "method": {"structure": "The lowest form found of the neutral, a singlet, from starts that the learned potential OrbMol-v2 proposed. It was relaxed in ωB97X-D3(BJ), in PySCF.", "cross_section": "The binary-encounter-Bethe (BEB) model of Kim and Rudd (Phys. Rev. A 50, 3954), a formula with no fitted constant, on the binding and kinetic energies of Hartree–Fock orbitals from PySCF 2.15.1. Those are in def2-TZVP. The level with the largest share (96%) of the orbital that ωB97X-D3(BJ)'s ion lacks is moved to ωB97M-V's vertical ionisation energy, as is any that lies above that, and the others keep Hartree–Fock's energies, which are often too deep. The rates depend strongly on those levels, so they're rougher than the peak. It's the total over all the ions that a collision gives, but leaves out excitation followed by autoionisation. Orbitals of like energies are listed together. Atoms beyond Ne have that basis uncontracted, and SBKJC core potentials, after Huo and Kim (Chem. Phys. Lett. 319, 576). Ionisation from those cores is left out.", "on_G₀W₀'s_levels": "The same sum, on ωB97X-D3(BJ)'s orbitals in that basis, with their binding energies from PySCF's G₀W₀ (density-fitted, by analytic continuation), and with no level moved. Each estimates a band of the photoelectron spectrum, without spin–orbit coupling, though beyond about 20 eV a real band often breaks up into satellites. Levels that DFT puts deeper than 40 eV only keep DFT's energies, and are marked so. A level's make-up is Löwdin's, in the free atoms' orbitals.", "dipole_and_polarisability": "ωB97M-V without its VV10 term, in PySCF, with all electrons in x2c-TZVPPall and diffuse functions. The polarisability is the electronic part alone, from the dipole in small static fields."}, "checks_against_measurements": ["On 1 measured peak cross section of a transition metal's compound, BEB on Hartree–Fock's levels is off by 0.30 Å² (2.0%), but that is too few to judge. BEB on G₀W₀'s levels is off by 9.7%.", "The rates, and the cross sections away from the peak, aren't checked.", "On 23 measured first photoelectron bands of transition metals' compounds (mostly closed shells), G₀W₀ is off by a mean of 0.25 eV (2.6%) and at most 0.7 eV, which passes the limit of 5% that was set beforehand. Their deeper levels aren't checked.", "On 16 measured polarisabilities (of hydrides, halides, three metallocenes and OsO4), ωB97M-V is off by a mean of 0.31 Å³ (3.6%), which passes the limit of 6% that was set beforehand, as do its trends. It had no case like this one, so this counts as unchecked."], "vertical_ionisation_energy_eV": {"ωB97M-V": 9.91, "PBE0-D3(BJ)": 9.66, "r²SCAN-D4": 9.45, "B2GP-PLYP-D3(BJ)": 9.77}, "Hartree–Fock_orbitals_[binding_eV,kinetic_eV,electrons]": [[11.3, 41.6, 2, "moved to the ionisation energy"], [12.7, 25.1, 2], [13.0, 24.5, 6], [13.7, 23.4, 10], [14.1, 22.3, 4], [14.8, 31.3, 4], [15.2, 25.6, 2], [15.6, 21.9, 2], [15.9, 21.4, 4], [19.4, 17.6, 2], [30.0, 16.2, 6], [30.3, 14.9, 4], [31.5, 12.4, 2], [54.1, 66.1, 6], [84.5, 37.5, 2]], "BEB_cross_section_Å²": {"10 eV": 0.00934, "12 eV": 0.244, "15 eV": 1.82, "20 eV": 7.5, "30 eV": 15.2, "50 eV": 21.4, "70 eV": 22.7, "100 eV": 22.0, "200 eV": 17.3, "500 eV": 10.0, "1000 eV": 6.03}, "its_peak": {"eV": 73, "Å²": 22.7}, "BEB_rate_coefficient_for_Maxwellian_electrons_m³_per_s": {"kT = 2 eV": {"value": 2.9e-16, "with_the_methods'_highest_and_lowest_ionisation_energies": [2.9e-16, 3.2e-16]}, "kT = 3 eV": {"value": 3.1e-15, "with_the_methods'_highest_and_lowest_ionisation_energies": [3.1e-15, 3.3e-15]}, "kT = 5 eV": {"value": 2.5e-14, "with_the_methods'_highest_and_lowest_ionisation_energies": [2.5e-14, 2.6e-14]}, "kT = 10 eV": {"value": 1.5e-13, "with_the_methods'_highest_and_lowest_ionisation_energies": [1.5e-13, 1.5e-13]}}, "on_G₀W₀'s_levels": {"G₀W₀_levels_[binding_eV,kinetic_eV,electrons,make-up]": [[10.1, 43.9, 2, "41% Cl 3p, 33% Ti 3d"], [11.8, 25.4, 2, "100% Cl 3p"], [12.1, 24.8, 6, "99% Cl 3p"], [12.7, 23.8, 6, "97% Cl 3p"], [13.0, 24.3, 8, "92% Cl 3p"], [13.6, 34.3, 4, "77% Cl 3p, 20% Ti 3d"], [13.8, 27.1, 2, "76% Cl 3p"], [14.3, 21.0, 2, "74% Cl 3p"], [14.8, 21.4, 4, "78% Cl 3p"], [17.7, 17.4, 2, "51% Cl 3p, 27% Si 3s"], [25.0, 16.4, 6, "91% Cl 3s"], [25.5, 15.0, 4, "85% Cl 3s"], [26.5, 12.3, 2, "74% Cl 3s"], [46.6, 65.1, 6, "98% Ti 3p", "DFT's"], [71.9, 37.0, 2, "97% Ti 3s", "DFT's"]], "BEB_cross_section_Å²": {"12 eV": 0.226, "15 eV": 3.25, "20 eV": 9.88, "30 eV": 18.4, "50 eV": 25.0, "70 eV": 26.1, "100 eV": 25.1, "200 eV": 19.4, "500 eV": 11.1, "1000 eV": 6.68}, "its_peak": {"eV": 70, "Å²": 26.1}, "BEB_rate_coefficient_for_Maxwellian_electrons_m³_per_s": {"kT = 2 eV": 4.3e-16, "kT = 3 eV": 4.4e-15, "kT = 5 eV": 3.3e-14, "kT = 10 eV": 1.8e-13}, "agreement": "Its first level, at 10.06 eV, is 1% above ωB97M-V's vertical ionisation energy. Its peak is 15% above that on Hartree–Fock's levels, and its rate at kT = 3 eV is 42% above theirs."}, "in_ωB97M-V": {"dipole_moment_D": 1.4, "mean_polarisability_Å³": 21.8}, "atoms_in_ωB97X-D3(BJ)_Å": "Ti 0.000 0.000 0.000; Cl -0.964 -3.591 -0.118; Si -1.533 -1.780 -0.848; Cl -1.474 -1.837 -2.879; Cl -3.439 -1.396 -0.252; Cl -0.388 -0.313 2.102; Cl -0.966 1.654 -0.999; Cl 1.813 -0.809 -0.850", "run_times": ["ωB97X-D3(BJ) relaxations of a neutral species, with its vibrations, and its single points in four functionals and with spin–orbit coupling, and its ions at that structure, its Hartree–Fock orbitals and its dipole in small fields, in PySCF (8 atoms): 1,157 s on 8 vCPUs (AMD EPYC).", "ωB97X-D3(BJ) single points of a neutral and its cation, with the neutral's Hartree–Fock orbitals and G0W0 levels, in PySCF (8 atoms): 363 s on 8 vCPUs (AMD EPYC)."]}